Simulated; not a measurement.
{"formula": "LaNiC2", "space_group": "Amm2", "property": "relaxed structure and ground state", "method": {"name": "LAK", "program": "VASP 6.6.1", "in_general": "The crystal is relaxed with density functional theory in VASP, a plane-wave PAW code, using LAK, a meta-GGA functional, with spin. DFT starts from a learned potential's guess (PET-MAD or PET-OMat) where that lies near the starting structure, and from the starting structure too where the guess goes far. A few collinear magnetic orders are tried wherever a moment survives, and the relaxation keeps the starting symmetry unless such an order lowers it. All this is at 0 K, for perfectly ordered crystals, without zero-point energy, spin–orbit coupling, a Hubbard U or long-range dispersion forces. VASP gives the energies, forces and stresses, and our own optimiser moves the atoms and the cell, with the stress corrected for the finite cutoff."}, "values": {"volume_Å3_per_atom": 14.46, "density_g_per_cm3": 6.36, "formation_energy_eV_per_atom": -0.216, "band_gap_eV": 0.0, "magnetic_order": "none"}, "structure": {"cell": {"a": 4.051, "b": 4.58, "c": 6.234}, "sites": [["La", "2a", 0, 0, 0], ["Ni", "2b", 0.5, 0, 0.3897], ["C", "4e", 0.5, 0.1482, 0.697]], "relaxed_in": "LAK", "starting_structure": "a calculated one from the Materials Project", "before_relaxation": {"space_group": "Amm2", "cell": {"a": 3.997, "b": 4.539, "c": 6.119}, "sites": [["La", "2a", 0, 0, 0], ["Ni", "2b", 0.5, 0, 0.389], ["C", "4e", 0.5, 0.1496, 0.6991]]}}, "notes_on_the_results": {"notes": ["Relaxed LaNiC₂: space group Amm2, 4 atoms in the primitive cell, 14.46 Å³ per atom, 6.36 g/cm³", "Neighbours: La has 8 C (4 at 2.85 and 4 at 2.86 Å), 6 Ni (4 at 3.13 and 2 at 3.16 Å) and 4 La at 3.87 Å. Ni has 4 C (2 at 2.01 and 2 at 2.03 Å) and 6 La (4 at 3.13 and 2 at 3.16 Å). C has 1 C at 1.36 Å, 2 Ni at 2.01 and 2.03 Å and 4 La (2 at 2.85 and 2 at 2.86 Å). The shortest Ni–Ni distance is 3.87 Å.", "Formation energy: −0.216 eV per atom, from double hcp La (space group P6_3/mmc, antiferromagnetic in LAK, unlike the real metal), ferromagnetic fcc Ni (space group Fm-3m) and graphite (space group P6_3/mmc).", "Magnetism: no moments. No lower state came from starting with parallel spins.", "Band gap (LAK): none, so it is a metal. The density of states at the Fermi level, averaged over about 0.1 eV, is 0.49 per eV per atom."]}, "run_times": {"this_calculation": ["VASP, LAK single point, 3 runs (4 atoms, light settings): from 2.3 min (392 k-points) to 5.1 min (392 k-points, spin-polarised) on 4 vCPUs (AMD EPYC), summing to 9.8 min.", "The learned potential PET-OMat, finite-difference Hessian to precondition DFT's relaxation, 2 runs (4 atoms): 9 to 10 s each on 4 vCPUs (AMD EPYC).", "VASP, LAK relaxation (4 atoms, 384 k-points, 5 steps): 11 min on 4 vCPUs (AMD EPYC).", "VASP, LAK relaxation (4 atoms, 1,944 k-points, 4 steps): 9.5 min on 16 vCPUs (AMD EPYC).", "VASP, LAK single point with band energies (4 atoms, 800 k-points, bands at 296 k-points): 4.2 min on 16 vCPUs (AMD EPYC).", "Together these used 5.1 vCPU-hours."]}}